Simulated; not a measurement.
{"material": "amorphous Ti₀.₇Al₀.₃O₁.₈₅ on InGaP₂", "family": "amorphous insulators on silicon, germanium and other cubic channels", "design": {"channel": "InGaP2", "host": "Ti", "guest": "Al", "share": 0.3, "nitrogen": 0}, "what": "one cell of amorphous Ti₀.₇Al₀.₃O₁.₈₅", "formula": "Al12Ti28O74", "method": "Quenched from the melt with the learned potential PET-MAD, which also gave the vibrations, and relaxed with its cell in r²SCAN (our DFT code). The gap with vibrations is from one snapshot, so its difference from the gap at rest is noisy. A gap is at Γ. It passes over one filled level for every 20 anions, and up to as many empty ones that are spread over fewer than ten atoms. The number of empty levels that are passed over is 4 in r²SCAN, 3 in HSE06, and in dielectric-dependent PBE0 3 at rest and 4 in the snapshot. So those four gaps may not all end on the same level. With 3 empty levels passed over in each, and the same filled ones, the gaps would be 3.73, 5.01, 6.02 and 5.76 eV. Our DFT code is version 0.2.0, and VASP is version 6.6.1, in our patched build r10. PET-MAD gives forces in two ways, as the gradient of its energy and by a quicker direct prediction, which needn't agree with it. This cell was quenched with the gradient, and the glasses in the method's own check against measurements with the direct forces. The optical permittivity is from r²SCAN in VASP.", "check_against_measurements": {"summary": "This method failed its check, against internal photoemission from one group on 12 channels and photoemission from seven groups on silicon. Between channels, a change in the insulator's conduction edge over the channel's valence edge was 0.68 eV off (root mean square), where 0.5 was allowed and predicting no change gives 0.70. A change of insulator was 0.69 eV off for electrons, against 0.64, and 0.87 for holes, against 0.92. Without silica, both were about twice as far off as predicting no change. Against internal photoemission, the conduction edges of insulators other than silica lay 0.5 eV too low on silicon, on average, and 0.5 eV too high on germanium. Barriers for holes were 0.7 eV too high on average, and Al₂O₃'s and HfO₂'s on silicon 0.9 to 2.3 eV too high. Nine of the alloy channels weren't compared, SiGe among them. The channel's gap, which the barrier for electrons subtracts, is unchecked, as are the density, the permittivity and the bonds.", "properties": {}}, "caveats": ["By our own rule, a cell is partly crystallised if its cations' strongest Bragg peak is over half a perfect crystal's. Glassy ones have 0.15 to 0.4 of it, and some lie between.", "The hybrid's gaps of these glasses can miss those of real films by about 2 eV either way. Silica's is 9.9 eV against a measured 8.9 (Afanas'ev and Stesmans, 2000)."], "quench_ps": 13.8, "partly_crystallised": false, "density_g_cm3": 2.856, "optical_permittivity_zz": 3.649, "gap_ev": {"r2scan": 3.771, "hse06": 5.006, "dielectric_dependent_pbe0": 6.024, "dielectric_dependent_pbe0_with_vibrations": 5.781}, "cations": {"Al": {"anions_around": 4.25, "median_bond_angstrom": 1.777}, "Ti": {"anions_around": 4.857, "median_bond_angstrom": 1.863}}, "largest_force_left_ev_angstrom": 0.025, "structure_from_learned_potential": {"lattice_angstrom": [[11.935, 0.0, 0.0], [0.0, 11.935, 0.0], [0.0, 0.0, 11.935]], "sites_fractional": [["Ti", 0.9228, 0.7065, 0.0431], ["Al", 0.2624, 0.4767, 0.4095], ["Al", 0.5656, 0.5417, 0.0332], ["Al", 0.7638, 0.0973, 0.6956], ["Ti", 0.3636, 0.589, 0.8668], ["O", 0.4968, 0.6079, 0.9233], ["O", 0.4577, 0.1657, 0.3476], ["O", 0.7993, 0.042, 0.0378], ["Ti", 0.2109, 0.0415, 0.8421], ["O", 0.2401, 0.179, 0.9097], ["O", 0.5466, 0.3839, 0.0076], ["O", 0.4285, 0.1694, 0.0574], ["Ti", 0.607, 0.8446, 0.6224], ["O", 0.8854, 0.2558, 0.4188], ["O", 0.5768, 0.5166, 0.349], ["O", 0.6607, 0.9146, 0.1777], ["O", 0.9073, 0.7688, 0.1756], ["O", 0.7031, 0.213, 0.6165], ["O", 0.4752, 0.5349, 0.1567], ["Al", 0.8477, 0.494, 0.9732], ["O", 0.5489, 0.7053, 0.5832], ["Ti", 0.7661, 0.1825, 0.4717], ["Al", 0.6938, 0.4304, 0.3894], ["Ti", 0.6642, 0.8187, 0.0616], ["O", 0.6209, 0.1307, 0.1728], ["O", 0.1128, 0.6847, 0.5305], ["Ti", 0.8317, 0.1813, 0.9597], ["O", 0.1898, 0.5986, 0.3326], ["O", 0.5171, 0.9415, 0.3584], ["Al", 0.9424, 0.8719, 0.2701], ["O", 0.8256, 0.1427, 0.8181], ["Ti", 0.742, 0.8733, 0.8414], ["Ti", 0.156, 0.0096, 0.3128], ["O", 0.0207, 0.8922, 0.6286], ["O", 0.6551, 0.7488, 0.329], ["O", 0.6717, 0.2226, 0.979], ["O", 0.0077, 0.7904, 0.3771], ["Ti", 0.1275, 0.8424, 0.5194], ["O", 0.7896, 0.7776, 0.9823], ["Ti", 0.401, 0.034, 0.3566], ["O", 0.2089, 0.3556, 0.4888], ["Ti", 0.0538, 0.6478, 0.4004], ["O", 0.5904, 0.3143, 0.781], ["Ti", 0.6477, 0.3709, 0.6554], ["Ti", 0.8961, 0.4946, 0.5522], ["O", 0.6927, 0.8825, 0.5042], ["O", 0.9561, 0.5344, 0.4187], ["O", 0.3326, 0.4041, 0.3055], ["O", 0.9906, 0.4001, 0.6144], ["Ti", 0.8867, 0.3138, 0.2723], ["Ti", 0.3012, 0.101, 0.0792], ["O", 0.144, 0.8889, 0.8486], ["O", 0.3055, 0.0219, 0.2294], ["O", 0.3133, 0.0406, 0.7394], ["O", 0.4849, 0.9287, 0.6122], ["O", 0.164, 0.1568, 0.3406], ["Ti", 0.7575, 0.0556, 0.1786], ["O", 0.1944, 0.1958, 0.1241], ["O", 0.8216, 0.9505, 0.2988], ["O", 0.7531, 0.4422, 0.525], ["O", 0.7024, 0.7523, 0.7515], ["O", 0.226, 0.8581, 0.3673], ["O", 0.3536, 0.5612, 0.4843], ["O", 0.6891, 0.0888, 0.3775], ["O", 0.0449, 0.9705, 0.2266], ["O", 0.2385, 0.7785, 0.1433], ["O", 0.2621, 0.9756, 0.9883], ["O", 0.2766, 0.706, 0.92], ["Ti", 0.4567, 0.5818, 0.59], ["Ti", 0.7862, 0.6148, 0.7587], ["Ti", 0.4703, 0.4302, 0.2616], ["O", 0.3776, 0.5957, 0.716], ["O", 0.7244, 0.4726, 0.7491], ["O", 0.1119, 0.1882, 0.5725], ["O", 0.6173, 0.889, 0.9395], ["O", 0.534, 0.4454, 0.5943], ["O", 0.8899, 0.8957, 0.8278], ["Al", 0.0211, 0.9137, 0.7757], ["Ti", 0.2269, 0.3349, 0.8767], ["Ti", 0.6644, 0.3641, 0.9087], ["Ti", 0.0213, 0.0573, 0.5941], ["O", 0.6932, 0.9695, 0.7228], ["O", 0.8303, 0.3509, 0.9404], ["O", 0.7007, 0.5148, 0.9764], ["O", 0.8833, 0.5979, 0.869], ["O", 0.325, 0.4463, 0.9043], ["O", 0.0601, 0.7556, 0.9995], ["O", 0.0145, 0.3458, 0.199], ["O", 0.1131, 0.373, 0.9689], ["O", 0.7882, 0.4267, 0.279], ["O", 0.3175, 0.0774, 0.4951], ["Ti", 0.1977, 0.8121, 0.9854], ["Al", 0.3483, 0.9794, 0.6117], ["Al", 0.1187, 0.3342, 0.6113], ["Ti", 0.5576, 0.6585, 0.2628], ["O", 0.1907, 0.3469, 0.7343], ["O", 0.9782, 0.1832, 0.0064], ["O", 0.9182, 0.5608, 0.0795], ["O", 0.2494, 0.8722, 0.5928], ["O", 0.6544, 0.2889, 0.4079], ["O", 0.0835, 0.9942, 0.4628], ["O", 0.6087, 0.6798, 0.1137], ["Al", 0.2184, 0.1987, 0.4665], ["Al", 0.5951, 0.1949, 0.3063], ["O", 0.8305, 0.1944, 0.2005], ["O", 0.549, 0.3126, 0.213], ["Al", 0.5575, 0.2389, 0.0767], ["Ti", 0.0735, 0.2742, 0.0779], ["Ti", 0.6706, 0.9022, 0.3548], ["Ti", 0.2717, 0.7383, 0.2785], ["O", 0.8721, 0.6195, 0.6357], ["O", 0.0668, 0.0581, 0.7489], ["O", 0.8691, 0.086, 0.5834], ["O", 0.4223, 0.7184, 0.2883]]}, "structure_after_r2scan": {"lattice_angstrom": [[12.082, 0.166, -0.186], [0.166, 11.245, 0.156], [-0.186, 0.156, 12.198]], "sites_fractional": [["Ti", 0.9535, 0.6762, 0.0942], ["Al", 0.254, 0.4901, 0.4142], ["Al", 0.5583, 0.5329, 0.0292], ["Al", 0.7624, 0.1249, 0.6859], ["Ti", 0.3617, 0.5906, 0.8622], ["O", 0.499, 0.5961, 0.9085], ["O", 0.4794, 0.1577, 0.3898], ["O", 0.8106, 0.01, 0.0365], ["Ti", 0.2028, 0.0385, 0.8491], ["O", 0.2097, 0.1925, 0.8862], ["O", 0.5409, 0.3674, 0.0113], ["O", 0.4335, 0.1317, 0.0673], ["Ti", 0.6024, 0.8627, 0.603], ["O", 0.8939, 0.2344, 0.3869], ["O", 0.571, 0.5102, 0.3277], ["O", 0.6579, 0.9064, 0.1676], ["O", 0.9874, 0.7261, 0.2358], ["O", 0.7182, 0.2472, 0.601], ["O", 0.4622, 0.5338, 0.1444], ["Al", 0.8424, 0.4884, 0.9672], ["O", 0.529, 0.7268, 0.5834], ["Ti", 0.7781, 0.1845, 0.4612], ["Al", 0.7021, 0.4403, 0.3638], ["Ti", 0.6837, 0.8094, 0.0581], ["O", 0.6319, 0.1258, 0.1837], ["O", 0.1205, 0.6637, 0.5178], ["Ti", 0.8377, 0.1589, 0.9663], ["O", 0.1792, 0.5985, 0.3235], ["O", 0.5317, 0.9297, 0.3492], ["Al", 0.9621, 0.8714, 0.2883], ["O", 0.8081, 0.0953, 0.8231], ["Ti", 0.7393, 0.9181, 0.8128], ["Ti", 0.162, 0.0203, 0.3356], ["O", 0.0276, 0.8844, 0.6388], ["O", 0.6628, 0.7273, 0.3168], ["O", 0.668, 0.1948, 0.9831], ["O", 0.9934, 0.8109, 0.4198], ["Ti", 0.128, 0.8263, 0.5314], ["O", 0.8248, 0.7596, 0.0612], ["Ti", 0.4207, 0.0225, 0.4031], ["O", 0.1921, 0.376, 0.4962], ["Ti", 0.0375, 0.656, 0.3885], ["O", 0.6366, 0.3456, 0.7752], ["Ti", 0.6646, 0.4106, 0.6386], ["Ti", 0.8749, 0.529, 0.5603], ["O", 0.6993, 0.8614, 0.497], ["O", 0.9315, 0.5578, 0.4221], ["O", 0.3299, 0.4062, 0.3229], ["O", 0.9606, 0.4071, 0.6033], ["Ti", 0.8885, 0.3052, 0.247], ["Ti", 0.3127, 0.0689, 0.114], ["O", 0.1259, 0.8844, 0.8704], ["O", 0.3159, 0.0209, 0.2711], ["O", 0.3046, 0.0267, 0.7497], ["O", 0.4688, 0.9596, 0.5633], ["O", 0.1546, 0.1771, 0.3484], ["Ti", 0.7654, 0.0408, 0.1704], ["O", 0.2092, 0.1843, 0.1165], ["O", 0.828, 0.9323, 0.2806], ["O", 0.7426, 0.4676, 0.4982], ["O", 0.6936, 0.786, 0.7279], ["O", 0.2155, 0.8457, 0.3809], ["O", 0.3471, 0.5829, 0.4783], ["O", 0.7027, 0.0758, 0.3846], ["O", 0.0539, 0.9788, 0.244], ["O", 0.233, 0.7927, 0.1547], ["O", 0.2582, 0.9741, 0.9986], ["O", 0.2874, 0.7089, 0.9362], ["Ti", 0.4391, 0.5996, 0.5924], ["Ti", 0.8179, 0.67, 0.7473], ["Ti", 0.4547, 0.4255, 0.2557], ["O", 0.3592, 0.6076, 0.7137], ["O", 0.754, 0.5331, 0.6875], ["O", 0.1034, 0.2022, 0.5838], ["O", 0.6517, 0.8817, 0.9235], ["O", 0.5304, 0.4636, 0.5974], ["O", 0.8811, 0.8497, 0.8106], ["Al", 0.0128, 0.9018, 0.7806], ["Ti", 0.1996, 0.3551, 0.8685], ["Ti", 0.6637, 0.3462, 0.9206], ["Ti", 0.0225, 0.0588, 0.602], ["O", 0.6713, 0.0037, 0.6897], ["O", 0.8274, 0.3331, 0.9348], ["O", 0.6974, 0.4991, 0.9845], ["O", 0.8723, 0.5962, 0.8678], ["O", 0.3171, 0.4434, 0.9026], ["O", 0.0672, 0.7249, 0.0154], ["O", 0.0214, 0.3245, 0.1873], ["O", 0.0983, 0.3826, 0.9735], ["O", 0.7945, 0.4308, 0.258], ["O", 0.3, 0.0914, 0.5058], ["Ti", 0.1948, 0.8054, 0.0003], ["Al", 0.3341, 0.9843, 0.6165], ["Al", 0.0976, 0.3589, 0.61], ["Ti", 0.5485, 0.6586, 0.2451], ["O", 0.1562, 0.3956, 0.7331], ["O", 0.9851, 0.16, 0.9937], ["O", 0.9232, 0.5248, 0.0804], ["O", 0.255, 0.8587, 0.5992], ["O", 0.6702, 0.2905, 0.3855], ["O", 0.0912, 0.0013, 0.4788], ["O", 0.6016, 0.677, 0.0989], ["Al", 0.2025, 0.2135, 0.4769], ["Al", 0.5965, 0.183, 0.3121], ["O", 0.8341, 0.192, 0.1571], ["O", 0.5181, 0.2905, 0.2152], ["Al", 0.5526, 0.2199, 0.0817], ["Ti", 0.0799, 0.259, 0.0676], ["Ti", 0.677, 0.8848, 0.3481], ["Ti", 0.2665, 0.7358, 0.2868], ["O", 0.911, 0.6642, 0.6372], ["O", 0.055, 0.0564, 0.7561], ["O", 0.87, 0.0939, 0.5871], ["O", 0.4195, 0.7196, 0.2857]]}, "run_times": ["r²SCAN and HSE06 on the channel's crystal in our DFT code (8 atoms): 85 s on 16 vCPUs (Intel Xeon).", "melt and quench of the insulator on the channel with PET-MAD, 10 runs (234 atoms): 508 to 1,256 s each on 16 vCPUs (AMD EPYC, Intel Xeon).", "r²SCAN relaxation of the stack in our DFT code, 10 runs (234 atoms): 165 to 894 s each on 16 vCPUs (AMD EPYC, Intel Xeon).", "melt, quench and vibrations of the glass with PET-MAD, on its energy's gradient, 6 runs (114 atoms): 4,438 to 4,756 s each on 4 vCPUs (AMD EPYC).", "r²SCAN relaxation of the glass in our DFT code, 6 runs (114 atoms): 216 to 550 s each on 16 vCPUs (AMD EPYC, Intel Xeon).", "levels of the glass in our DFT code, once with HSE06 and twice with dielectric-dependent PBE0, 6 runs (114 atoms): 362 to 529 s each on 16 vCPUs (AMD EPYC, Intel Xeon)."]}